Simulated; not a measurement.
{"formula": "NbCrPt2", "space_group": "P4/mmm", "property": "electric field gradients and quadrupole couplings", "method": {"name": "r²SCAN", "program": "dft", "known_error": "These runs use the DFT code's usual PAW data, as the ground state did."}, "notes": ["The gradients are for atoms at rest. Vzz is the tensor's principal value of largest size. A coupling is the size of eQVzz/h, for the isotope's tabulated quadrupole moment Q (Stone, IAEA, INDC(NDS)-0833, 2021).", "Spin–orbit coupling is left out, which can move the gradients at and beside Pt. In our tests it moved some heavy elements' by next to nothing, and Bi's in Bi₂Se₃ by over half.", "We haven't compared a gradient at Pt with measurement, so the known error doesn't cover it.", "The gradients are those of the magnetic state, whose order, uneven filling of the orbitals or slight distortion can give a site a gradient or an asymmetry that the structure's symmetry forbids. Where it makes a site's atoms differ, the largest is given. An NQR line leaves out the hyperfine field of that order, which would split it.", "The remaining notes are on the crystal's structure and ground state.", "r²SCAN puts the magnetic metals Cr, Fe and Co too low in energy beside many of their compounds, so one that has been made can seem unstable, most of all where that element is among its competing phases.", "r²SCAN can give a metal moments that are too large, or that the real one lacks, and can choose the wrong order."], "caution": "Some of these results are doubtful; see the notes after them.", "structure": {"cell": {"a": 3.91, "c": 3.981}, "sites": [["Nb", "1a", 0, 0, 0], ["Cr", "1c", 0.5, 0.5, 0], ["Pt", "2e", 0, 0.5, 0.5]], "relaxed_in": "r²SCAN", "starting_structure": "a calculated one from the Alexandria database"}, "values": {"sites": {"Nb": {"Vzz_1e21_V_per_m2": 0.74, "asymmetry": 0.0, "isotope": "93Nb", "quadrupole_coupling_size_MHz": 5.75, "highest_NQR_line_MHz": 0.959}, "Cr": {"Vzz_1e21_V_per_m2": 1.01, "asymmetry": 0.0, "isotope": "53Cr", "quadrupole_coupling_size_MHz": 3.66, "highest_NQR_line_MHz": 1.83}, "Pt": {"Vzz_1e21_V_per_m2": -3.01, "asymmetry": 0.34, "Vzz_axis": "along c"}}}, "ground_state": {"method": "r²SCAN", "program": "dft", "energy_above_hull_meV_per_atom": 81, "magnetic_order": "ferrimagnetic"}, "notes_on_the_results": {"notes": ["By Löwdin's projections in the DFT code, Pt's d orbitals hold 8.87 electrons, and dxy + dx²−y² − (dxz + dyz)/2 − dz² is +0.01, with z along the axis of Vzz. These counts move charge from anions to cations, so they compare only between sites with like neighbours, and to about 0.03 electron. A positive imbalance makes Vzz more positive, but uneven p orbitals, which aren't counted, often outweigh it.", "The gradient at Pt is what is left of large parts that cancel.", "At Nb and Cr, a coarser mesh of k-points may change the gradient by up to a quarter, or by 0.04 × 10²¹ V/m² where it is small."]}, "run_times": {"this_property": ["r²SCAN single point with electric field gradients (4 atoms, 16,000 k-points, spin-polarised): 99 s on 16 vCPUs (Intel Xeon).", "r²SCAN single point with electric field gradients on a coarser k-mesh as a check (4 atoms, 6,300 k-points, spin-polarised): 90 s on 4 vCPUs (Intel Xeon).", "r²SCAN single point (4 atoms, 3,528 k-points, spin-polarised): 61 s on 4 vCPUs (AMD EPYC).", "Together these used 36 vCPU-minutes."]}}